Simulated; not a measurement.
{"formula": "Ba2SrWO6", "space_group": "R-3", "property": "core-level shift in X-ray photoemission", "of": {"line": "W 4f", "reference": "tungsten, in space group 229"}, "method": {"name": "r²SCAN without spin–orbit coupling, with a core electron taken out of one atom in a supercell of 40 atoms, and the valence electrons relaxed (ΔSCF). Our own script subtracts the reference crystal's result", "program": "VASP 6.6.1, with our DFT code and pydefect 0.10.1 for a charged supercell's images", "known_error": "In our tests on 16 lines of oxides with a gap, 11 shifts were 0.4 to 1.5 eV above the measured ones, by 1.1 on average, and the others, which were Ti's and those of the narrow-gap Bi₂O₂Se, were up to 0.8 below them."}, "notes": ["The hole leaves the supercell charged. The screening part includes a correction of +0.58 eV for its periodic images, with the electrons' permittivity of 4.1 that our DFT code gives in r²SCAN.", "Counted from the valence band's top, as the known error's measurements of such crystals are too, a shift tells as much of that top as of the atom's charge. Counted from the Fermi level, as most spectra are, the line would lie higher by up to that top's real distance from the conduction band. The top is r²SCAN's, whose error differs between kinds of state, so a small shift between two crystals with unlike tops may be the functional's.", "A positive shift is a higher binding energy than the reference's. The initial-state part is from the level's depth in the ground state, and the screening part is positive where the hole is screened less well than in the reference. Satellites, vibrations and surfaces are left out.", "The level's depth is from the crystal's own cell, and the screening part from two runs of the supercell with the same settings, with the hole and without. There the hole's atom is a species of its own, and the others may have softer PAW files.", "The reference was calculated at its measured structure.", "The remaining notes are on the crystal's structure and ground state.", "In a wide-gap oxide of Ti, V, Nb, Ta, Mo or W, the gap in r²SCAN is typically 0 to 15% below the measured edge of absorption, by our tests."], "structure": {"cell": {"a": 6.125, "c": 14.634}, "sites": [["Ba", "6c", 0, 0, 0.2525], ["Sr", "3a", 0, 0, 0], ["W", "3b", 0, 0, 0.5], ["O", "18f", 0.0444, 0.4612, 0.2426]], "relaxed_in": "r²SCAN", "starting_structure": "a calculated one from the Materials Project"}, "values": {"binding_energy_from_the_valence_band_top_eV": 32.93, "binding_energy_shift_eV": 1.53, "initial_state_part_eV": -0.04, "screening_part_eV": 1.57, "counted_from": "the valence band's top", "reference_counted_from": "the Fermi level"}, "ground_state": {"method": "r²SCAN", "program": "our DFT code", "energy_above_hull_meV_per_atom": 0, "magnetic_order": "none"}, "run_times": {"this_property": ["Our DFT code, r²SCAN DFPT permittivity and Born charges with their ground state (10 atoms, 4×4×4 k-mesh, further k-points of its own for the field's response): 8 s on 16 vCPUs (AMD EPYC).", "pydefect, image-charge correction: 1 s on 4 vCPUs (AMD EPYC).", "Its runs, timed or not, include those on its reference."]}}